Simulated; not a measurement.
{"formula": "Mn5Nb(PO4)6", "space_group": "P1", "property": "effective masses", "method": {"name": "r²SCAN+U without spin–orbit coupling or phonons, as the bare bands' conductivity masses, averaged over each edge's carriers at 300 K", "program": "The DFT code and BoltzTraP2 26.3.1"}, "notes": ["A carrier's mass is the harmonic mean over directions.", "The distance to the next band is the least at one k-point, among the states within 0.1 eV of the edge.", "A density-of-states mass is that of one band with both spins which would hold as many carriers.", "The moments are held in their order, which a real crystal may have lost at 300 K. Another order, even of nearly the same energy, can halve or double a heavy mass.", "These masses can depend strongly on the U, and with the same U two codes differed by a quarter in one of our tests. Real carriers in such a crystal may hop as small polarons, which are left out.", "Coordinates of k are in the reciprocal axes of the conventional cell.", "The remaining notes are on the crystal's structure and ground state.", "In our tests on oxides of divalent Mn or Ni, the gap in r²SCAN with a U was mostly too narrow, by up to 1.8 eV.", "r²SCAN+U can choose the wrong magnetic order, or give one to a crystal that really has none.", "With a U, an order of the d orbitals can distort a crystal far more than it really does."], "caution": "Some of these results are doubtful; see the notes after them.", "structure": {"cell": {"a": 8.453, "b": 8.545, "c": 8.58, "alpha": 117.52, "beta": 91.6, "gamma": 119.46}, "sites": [["Mn", "1a", 0, 0, 0], ["Mn", "1a", 0.1382, 0.7036, 0.8491], ["Mn", "1a", 0.2779, 0.4133, 0.7066], ["Mn", "1a", 0.618, 0.6723, 0.3229], ["Mn", "1a", 0.7918, 0.423, 0.2099], ["Nb", "1a", 0.4974, 0.999, 0.4964], ["P", "1a", 0.0795, 0.9101, 0.3043], ["P", "1a", 0.184, 0.4985, 0.3977], ["P", "1a", 0.3864, 0.2041, 0.8959], ["P", "1a", 0.6046, 0.9294, 0.1043], ["P", "1a", 0.6764, 0.5081, 0.6062], ["P", "1a", 0.8978, 0.214, 0.8158], ["O", "1a", 0.0309, 0.5351, 0.3647], ["O", "1a", 0.0643, 0.3872, 0.7954], ["O", "1a", 0.081, 0.8908, 0.116], ["O", "1a", 0.1102, 0.1118, 0.4584], ["O", "1a", 0.1618, 0.3022, 0.2422], ["O", "1a", 0.198, 0.523, 0.5889], ["O", "1a", 0.2213, 0.0207, 0.9039], ["O", "1a", 0.2478, 0.8929, 0.3534], ["O", "1a", 0.3313, 0.3316, 0.8621], ["O", "1a", 0.3851, 0.6942, 0.4291], ["O", "1a", 0.4099, 0.7685, 0.9511], ["O", "1a", 0.4475, 0.0919, 0.7328], ["O", "1a", 0.5215, 0.5269, 0.6784], ["O", "1a", 0.5508, 0.3667, 0.0837], ["O", "1a", 0.5769, 0.8868, 0.2676], ["O", "1a", 0.6142, 0.271, 0.5305], ["O", "1a", 0.6613, 0.1566, 0.1849], ["O", "1a", 0.6848, 0.5404, 0.4461], ["O", "1a", 0.7346, 0.052, 0.6209], ["O", "1a", 0.7605, 0.8973, 0.0497], ["O", "1a", 0.8353, 0.3287, 0.9621], ["O", "1a", 0.8709, 0.653, 0.7565], ["O", "1a", 0.8873, 0.7158, 0.2746], ["O", "1a", 0.9447, 0.0765, 0.8436]], "relaxed_in": "r²SCAN+U (U = 1.7 eV on Mn)", "starting_structure": "a calculated one from the Materials Project"}, "values": {"electron_mass_mₑ": 2.6, "electron_masses_by_direction_mₑ": {"along [101]": 1.0, "at 12° from [110]": 10, "at 13° from [011]": 15}, "electron_density_of_states_mass_mₑ": 3.9, "effective_density_of_conduction_states_at_300_K_per_cm3": 1.9e+20, "conduction_bottom_at": "near k = (0.36, 0.34, −0.36)", "distance_to_the_next_conduction_band_of_its_spin_eV": 0.39, "distance_to_the_conduction_bottom_of_the_other_spin_eV": 0.06, "hole_mass_mₑ": 3.4, "hole_masses_by_direction_mₑ": {"at 21° from the normal to the ac plane": 2.9, "at 19° from [101]": 3.5, "at 16° from [11−1]": 4.1}, "hole_density_of_states_mass_mₑ": 2.2, "effective_density_of_valence_states_at_300_K_per_cm3": 8.1e+19, "valence_top_at": "zone-boundary point k = (0.5, −0.5, 0.5)", "distance_to_the_next_valence_band_of_its_spin_eV": 0.33, "distance_to_the_valence_top_of_the_other_spin_eV": 0.12}, "ground_state": {"method": "r²SCAN+U", "program": "dft", "energy_above_hull_meV_per_atom": 39, "magnetic_order": "ferrimagnetic", "kind_of_order_is_decided_in_this_method": false}, "notes_on_the_results": {"notes": ["HSE06 puts the valence top at zone-boundary point k = (0.5, 0, −0.5), so the holes' masses may differ from these.", "The gap of these bands, 1.21 eV, is well under HSE06's, 2.79, but HSE06 can overstate the gaps of such compounds, so either may be the nearer.", "The remaining notes are on the crystal's structure and ground state.", "The crystal's relaxation began in space group R3 with 36 atoms in the primitive cell, and didn't keep that symmetry.", "The magnetic order is undecided, since the lowest states are too close to rank with confidence."], "on_the_method": {"known_error": "We have no test on magnets or on bands as narrow as its holes', whose masses depend strongly on the functional and the U, and whose real carriers often hop as small polarons."}}, "run_times": {"this_property": ["r²SCAN+U single point with band energies, 6 runs (36 atoms, 120 k-points, spin-polarised): from 1.7 min (bands at 1 k-point) to 7.6 min (bands at 320 k-points) on 16 vCPUs (AMD EPYC), summing to 29 min.", "BoltzTraP2, band interpolation and Boltzmann transport (36 atoms, 7 bands, 591 irreducible k-points): 8 s on 4 vCPUs (AMD EPYC).", "Together these used 7.7 vCPU-hours."]}}